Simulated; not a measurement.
{"formula": "YbClF", "space_group": "P4/nmm", "property": "elastic stiffness", "method": {"name": "r²SCAN, from the stresses under strains of about 1% with the atoms relaxed, at 0 K", "program": "dft", "known_error": "In our tests of r²SCAN on semiconductors and insulators without moments, the bulk modulus was typically 6% from the measured one (167 crystals), and the shear modulus 4%, mostly too high (57)."}, "notes": ["The constants are the independent ones, in Voigt's notation, with x along a and y in the plane of a and b.", "The first three moduli are a polycrystal's, as Hill's means of Reuss's and Voigt's bounds, and they give the sound speeds and the Debye temperature. The hydrostatic bulk modulus is a single crystal's, in the limit of zero pressure. The minimum conductivity is Cahill's estimate of what vibrations alone would carry in the same solid fully disordered, at high temperature, and isn't the crystal's.", "An elastically stable crystal can still have unstable vibrations.", "The values leave out spin–orbit coupling.", "The remaining notes are on the crystal's structure and ground state.", "r²SCAN binds trivalent Yb too weakly, by about 0.6 eV for each Yb atom beyond its usual error, and divalent YbCl₂ by 0.4, in our tests against measurement.", "r²SCAN puts ytterbium's filled 4f states too high, so the real gap may be much wider than r²SCAN's.", "With spin–orbit coupling a gap in r²SCAN is usually too narrow, so it needn't be nearer the real one than the gap without."], "structure": {"origin_choice": 2, "cell": {"a": 3.883, "c": 6.83}, "sites": [["Yb", "2c", 0.25, 0.25, 0.2045], ["Cl", "2c", 0.25, 0.25, 0.6445], ["F", "2a", 0.75, 0.25, 0]], "relaxed_in": "r²SCAN", "starting_structure": "a calculated one from the Materials Project"}, "values": {"bulk_modulus_GPa": 62.8, "shear_modulus_GPa": 32.2, "young_modulus_GPa": 82.6, "poisson_ratio": 0.28, "elastically_stable": true, "elastic_constants_GPa": {"C11": 106, "C12": 40.2, "C13": 48.2, "C33": 81.7, "C44": 37.8, "C66": 38.5}, "density_g_per_cm3": 7.34, "hydrostatic_bulk_modulus_GPa": 62.5, "bulk_modulus_bounds_GPa": [62.5, 63.1], "shear_modulus_bounds_GPa": [31.1, 33.3], "universal_anisotropy_index": 0.36, "bulk_over_shear_modulus": 1.95, "young_moduli_along_x_y_z_GPa": [76.1, 76.1, 50.0], "linear_compressibilities_along_x_y_z_per_TPa": [4.57, 4.57, 6.84], "longitudinal_sound_speed_km_per_s": 3.8, "transverse_sound_speed_km_per_s": 2.1, "mean_sound_speed_km_per_s": 2.34, "debye_temperature_K": 270, "minimum_lattice_thermal_conductivity_W_per_m_K": 0.67}, "ground_state": {"method": "r²SCAN", "program": "dft", "energy_above_hull_meV_per_atom": 0, "magnetic_order": "none"}, "run_times": {"this_property": ["r²SCAN relaxation in a fixed cell for the elastic constants, 4 runs (6 atoms, 486 k-points): from 18 s (3 steps) to 28 s (4 steps) on 16 vCPUs (AMD EPYC), summing to 91 s."]}}